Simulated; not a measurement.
{"formula": "ScMg2Au2", "space_group": "Pmmn", "property": "relaxed structure and formation energy", "method": {"name": "r²SCAN", "program": "our DFT code", "known_error": "On alloys and other crystals with few anions or none in our tests, it missed measured formation enthalpies by 0.05 eV per atom and volumes by 1.5% on average. Its competing phases and elements may have used any of our builds. Put on one zero, their energies agreed within 0.13 meV per atom in nine of ten, but about one magnetic run in fifty ended in another state."}, "notes": ["A learned potential took the relaxation's first steps, and DFT finished it. No distortion of lower symmetry was looked for, except any that an order of spins or orbitals brings, so the crystal may be unstable against one.", "The values with spin–orbit coupling rest on a further run, with no atom moved. All the others leave it out. In our tests on six compounds, our DFT code and VASP differed by 0.01 eV per atom on average in the coupling's effect on the formation energy.", "The hull is built from a list of measured and predicted phases of these elements, in the same method. Most of those were relaxed by a learned potential and then loosely by DFT, which in a few left the potential's cell as it was.", "In our tests the cohesive energies of 22 transition metals missed by 0.4 eV per atom on average, and a compound carries its elements' errors in proportion.", "The states at the Fermi level are averaged over about 0.1 eV.", "A label such as Mg1 counts that element's sites, in the structure's order.", "The formation energy is relative to hcp Sc (ferromagnetic in r²SCAN, unlike the real metal; the moments lower that metal by about 40 meV per Sc atom), hcp Mg and fcc Au.", "Our list of phases has no other structure of this formula, so none was compared."], "values": {"formation_energy_eV_per_atom": -0.582, "energy_above_hull_meV_per_atom": 84, "cohesive_energy_eV_per_atom": 3.44, "band_gap_eV": 0.0, "states_at_fermi_level_per_eV_per_atom": 0.76, "unenhanced_sommerfeld_coefficient_mJ_per_K2_per_mol_of_atoms": 1.78, "density_g_per_cm3": 7.77, "volume_Å3_per_atom": 20.83, "magnetic_order": "none", "formation_energy_with_spin_orbit_eV_per_atom": -0.612, "band_gap_with_spin_orbit_eV": 0.0, "states_at_fermi_level_with_spin_orbit_per_eV_per_atom": 0.68, "dimensions_of_bonding": 3, "is_polar": false, "nearest_neighbours_Å": {"Mg–Au": 2.77, "Sc–Au": 2.8}, "neighbours": {"Sc": "6 Au (2 at 2.80, 2 at 2.81 and 2 at 2.91 Å) and 5 Mg (4 at 3.25 and 1 at 3.30 Å)", "Mg1": "4 Au (2 at 2.77 and 2 at 2.85 Å), 5 Mg (1 at 3.14 and 4 at 3.26 Å) and 1 Sc at 3.30 Å", "Mg2": "6 Au (2 at 2.80, 2 at 2.81 and 2 at 2.93 Å), 1 Mg at 3.14 Å and 4 Sc at 3.25 Å", "Au1": "4 Mg (2 at 2.80 and 2 at 2.93 Å), 4 Sc (2 at 2.81 and 2 at 2.91 Å) and 4 Au at 3.26 Å", "Au2": "6 Mg (2 at 2.77, 2 at 2.81 and 2 at 2.85 Å) and 2 Sc at 2.80 Å"}, "lowest_mixture_of_other_formulas": [{"formula": "ScMgAu2", "space_group": "Fm-3m", "share_of_atoms": 0.533, "formation_energy_eV_per_atom": -0.781, "structure_is_from": "the Materials Project"}, {"formula": "Mg3Au", "space_group": "P6_3cm", "share_of_atoms": 0.267, "formation_energy_eV_per_atom": -0.434, "structure_is_from": "the Materials Project"}, {"formula": "ScMgAu", "space_group": "Pnma", "share_of_atoms": 0.2, "formation_energy_eV_per_atom": -0.667, "structure_is_from": "OQMD"}], "energy_above_that_mixture_meV_per_atom": 84}, "structure": {"origin_choice": 2, "cell": {"a": 4.584, "b": 4.615, "c": 9.845}, "sites": [["Sc", "2a", 0.25, 0.25, 0.173], ["Mg", "2a", 0.25, 0.25, 0.5079], ["Mg", "2a", 0.25, 0.25, 0.8266], ["Au", "2b", 0.25, 0.75, 0.0097], ["Au", "2b", 0.25, 0.75, 0.6643]], "relaxed_in": "r²SCAN", "before_relaxation": {"source": "a calculated one from the Alexandria database", "space_group": "Pmmn", "origin_choice": 2, "cell": {"a": 4.633, "b": 4.649, "c": 9.88}, "sites": [["Sc", "2a", 0.25, 0.25, 0.1736], ["Mg", "2a", 0.25, 0.25, 0.507], ["Mg", "2a", 0.25, 0.25, 0.8268], ["Au", "2b", 0.25, 0.75, 0.0091], ["Au", "2b", 0.25, 0.75, 0.6634]]}}, "notes_on_the_results": {"notes": ["No lower state came from starting with parallel or opposed spins."]}, "run_times": {"relaxation_and_ground_state": ["The learned potential PET-MAD, first guess at the structure, which DFT may not use (10 atoms): 14 s on 4 vCPUs (Intel Xeon).", "Our DFT code, r²SCAN single point, 10 runs (10 atoms): from 12 s (160 k-points, light settings) to 26 s (168 k-points, spin-polarised, light settings) on 4 vCPUs, summing to 3.1 min.", "Our DFT code, r²SCAN single point, 4 runs (20 atoms, spin-polarised, light settings): from 14 s (80 k-points) to 26 s (96 k-points) on 16 vCPUs, summing to 71 s.", "Our DFT code, r²SCAN relaxation, 2 runs (10 atoms, 4 steps): 8 s (180 k-points) and 16 s (448 k-points) on 16 vCPUs (AMD EPYC).", "Our DFT code, r²SCAN single point with band energies (10 atoms, 216 k-points, bands at 210 k-points): 14 s on 16 vCPUs (AMD EPYC).", "Our DFT code, r²SCAN single point with density of states (10 atoms, 147 k-points, 1,176-point k-mesh for the density of states): 9 s on 16 vCPUs (AMD EPYC).", "Our DFT code, r²SCAN+SOC single point with density of states (10 atoms, 147 k-points, 1,176-point k-mesh for the density of states): 42 s on 16 vCPUs (AMD EPYC).", "Together these used 56 vCPU-minutes."]}}